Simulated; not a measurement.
{"formula": "ZnPtTeO6", "space_group": "P-31c", "property": "effective masses", "method": {"name": "r²SCAN without spin–orbit coupling or phonons, as the bare bands' conductivity masses, averaged over each edge's carriers at 300 K", "program": "The DFT code and BoltzTraP2 26.3.1"}, "notes": ["A carrier's mass is the harmonic mean over directions.", "The distance to the next band is the least at one k-point, among the states within 0.1 eV of the edge.", "Spin–orbit coupling on its heavy atoms can change the masses markedly.", "Coordinates of k are in the reciprocal axes of the conventional cell.", "The remaining notes are on the crystal's structure and ground state.", "The gap of an oxide of Zn, Cd, In or tetravalent Sn in r²SCAN is often half the real one."], "caution": "Some of these results are doubtful; see the notes after them.", "structure": {"cell": {"a": 5.136, "c": 8.893}, "sites": [["Zn", "2b", 0, 0, 0], ["Pt", "2c", "1/3", "2/3", 0.25], ["Te", "2d", "2/3", "1/3", 0.25], ["O", "12i", 0.0091, 0.3541, 0.6317]], "relaxed_in": "r²SCAN", "starting_structure": "a calculated one from the Alexandria database"}, "values": {"electron_mass_mₑ": 0.41, "electron_masses_by_direction_mₑ": {"in the ab plane": 0.42, "along c": 0.39}, "electron_density_of_states_mass_mₑ": 0.4, "effective_density_of_conduction_states_at_300_K_per_cm3": 6.3e+18, "conduction_bottom_at": "Γ", "distance_to_the_next_conduction_band_eV": 0.99, "hole_mass_mₑ": 3.3, "hole_masses_by_direction_mₑ": {"in the ab plane": 3.5, "along c": 2.9}, "hole_density_of_states_mass_mₑ": 11, "effective_density_of_valence_states_at_300_K_per_cm3": 9.7e+20, "valence_top_at": "near k = (0.53, −0.06, 0.35)", "distance_to_the_next_valence_band_eV": 0.0}, "ground_state": {"method": "r²SCAN", "program": "dft", "energy_above_hull_meV_per_atom": 9, "magnetic_order": "none"}, "notes_on_the_results": {"notes": ["The remaining notes are on the crystal's structure and ground state.", "The crystal lies 9 meV per atom above another structure of this formula, one built by analogy with a form of NiPtTeO₆, in space group P4_2nm."], "on_the_method": {"known_error": "We have no test on bands as narrow as its holes', whose masses depend strongly on the functional, and whose real carriers often hop as small polarons."}}, "run_times": {"this_property": ["r²SCAN single point with band energies (18 atoms, 48 k-points, bands at 40 k-points): 13 s on 4 vCPUs (AMD EPYC).", "r²SCAN single point with band energies, 4 runs (18 atoms, 48 k-points): from 15 s (bands at 195 k-points) to 34 s (bands at 320 k-points) on 16 vCPUs (AMD EPYC), summing to 80 s.", "BoltzTraP2, band interpolation and Boltzmann transport (18 atoms, 5 bands, 442 irreducible k-points): 7 s on 4 vCPUs (AMD EPYC).", "Together these used 23 vCPU-minutes."]}}